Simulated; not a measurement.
{"formula": "UO2", "space_group": "Fm-3m", "property": "the gap and the moments in a hybrid functional", "method": {"name": "a hybrid functional, starting from the crystal as relaxed in r²SCAN+U (U = 1 eV on uranium)", "program": "dft", "settings": {"hybrid": "r2SCANh"}, "run_in": "r²SCANh", "as_run": ["The DFT code calculated the crystal as relaxed in r²SCAN+U, with no atom moved and in its magnetic order, in r²SCANh, which has 10% exact exchange at every range, with the rest of exchange and correlation from r²SCAN."], "in_general": "Bands and any moments are made self-consistent in the hybrid from the ground state's magnetic order, with atoms held and without spin–orbit coupling. The less a crystal screens, the more exact exchange it needs. In our tests against 125 nonmagnetic solids' measured gaps, HSE06 was mostly nearer where PBE0 gave under 5 eV, which averaged 0.5 too wide. PBE0 was nearer above. Beyond 6.5 eV both fell short. The DFT code gives the levels and the moments, and our own scripts find the band edges among them."}, "notes": ["The DFT code calculated the crystal as relaxed in r²SCAN+U, with no atom moved and in its magnetic order, in r²SCANh, which has 10% exact exchange at every range, with the rest of exchange and correlation from r²SCAN."], "values": {"band_gap_by_r²SCANh_in_eV": 1.77}, "structure": {"cell": {"a": 5.486}, "sites": [["U", "4a", 0, 0, 0], ["O", "8c", 0.25, 0.25, 0.25]], "relaxed_in": "r²SCAN+U (U = 1 eV on uranium)", "starting_structure": "a measured one from the Crystallography Open Database"}, "notes_on_the_results": {"notes": ["Band gap (r²SCANh): 1.77 eV, indirect. The least direct gap is 1.80 eV. That is in the zone of the magnetic cell, which is twice as large as the crystal's primitive cell and folds its bands. r²SCAN+U's own gap is 1.21 eV, and its least direct gap is 1.26 eV.", "Moments in r²SCANh: U 1.71 (1.70 before) μB, with a net moment of 0.00 μB per formula unit."]}, "run_times": {"this_calculation": ["r²SCANh single point with band energies, 2 runs (6 atoms, 100 k-points, bands at 5 k-points, spin-polarised): 59 s to 1.8 min each on 16 vCPUs.", "PBEsol+U single point, 2 runs (6 atoms, 32 k-points, spin-polarised): 2 to 5 s each on 4 vCPUs (AMD EPYC).", "PBEsol+U search for the lowest filling of the orbitals (6 atoms, 32 k-points, spin-polarised, light settings): 10 s on 4 vCPUs (AMD EPYC).", "Together these used 46 vCPU-minutes."]}}